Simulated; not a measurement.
{"formula": "Ti", "space_group": "P6_3/mmc", "property": "sound speeds, the Debye temperature, and rough estimates of the thermal conductivity", "method": {"name": "Christoffel's equation for sound, starting from the crystal as relaxed in revPBE+D3", "program": "dft", "run_in": "revPBE+D3", "by_quantity": ["Debye temperature, longitudinal speed of sound, transverse speed of sound: revPBE+D3, from the elastic constants"], "in_general": "The elastic constants, from strained cells in the ground state's own method, give the speeds and the Debye temperature. Cahill's model gives the conductivity of a glass, and Slack's formula a rough one for the crystal, with no scattering calculated and the anharmonicity guessed from Poisson's ratio. In our test on 51 measured crystals, with r²SCAN's elastic constants, Slack's was typically off by a factor of 2.6, either way. The ground state's own program gives the stresses. Our own scripts fit the elastic constants to them, and apply the published formulas."}, "values": {"longitudinal_sound_speed_of_a_polycrystal_in_km/s": 6.26, "shear_sound_speed_of_a_polycrystal_in_km/s": 3.24, "Debye_mean_of_the_sound_speeds_in_km/s": 3.62, "highest_sound_speed_in_any_direction_in_km/s": 6.57, "lowest_sound_speed_in_any_direction_in_km/s": 3.05, "acoustic_impedance_of_a_polycrystal_in_MRayl": 30.9, "Debye_temperature_from_the_elastic_constants_in_K": 428, "least_lattice_thermal_conductivity_at_300_K_by_Cahill's_model_in_W/(m_K)": 0.96, "lattice_thermal_conductivity_at_300_K_by_Slack's_formula_in_W/(m_K)": null}, "structure": {"cell": {"a": 2.861, "c": 4.535}, "sites": [["Ti", "2c", "1/3", "2/3", 0.25]], "relaxed_in": "revPBE+D3", "starting_structure": "a measured one from the Crystallography Open Database"}, "notes_on_the_results": {"notes": ["Sound, from the elastic constants by the DFT code's revPBE+D3: in a polycrystal 6.26 km/s lengthwise and 3.24 in shear, from a bulk modulus of 124 GPa, a shear modulus of 52.0 GPa and a density of 4.95 g/cm³. Its acoustic impedance is 30.9 MRayl.", "The three waves' speeds in km/s are 6.30, 3.28 and 3.05 along a; 6.57, 3.05 and 3.05 along c. Over all directions they range from 3.05 to 6.57.", "Debye temperature: 428 K, from a mean speed of 3.62 km/s, which is over the single crystal's directions and weights the slowest waves most.", "Cahill's model gives 0.96 W/(m K) at 300 K for the conductivity that its lattice would have as a glass, which is roughly the least that it could have.", "In revPBE+D3 it is a metal, whose electrons carry and scatter heat, so Slack's estimate is left out."]}, "run_times": {"this_calculation": ["revPBE+D3 relaxation in a fixed cell for the elastic constants, 2 runs (2 atoms, 14,112 k-points, 1 step): 4 s each on 4 vCPUs (AMD EPYC).", "revPBE+D3 relaxation in a fixed cell for the elastic constants, 2 runs (2 atoms, 14,112 k-points, 3 steps): 16 to 33 s each on 16 vCPUs.", "Together these used 14 vCPU-minutes."]}}